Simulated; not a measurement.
{"formula": "SrScPt2Ga", "space_group": "I-4m2", "property": "Bader charges", "method": {"name": "r²SCAN, with Bader's analysis of the density", "program": "our DFT code", "known_error": "In our tests on over 100 crystals, our DFT code's and VASP's mean charges of an element differed by 0.01 e in the median, and by about 0.3 e at most, in perchlorates, where our DFT code's match a calculation with all the electrons."}, "notes": ["A Bader charge is not an oxidation state: in a salt it's usually smaller, and in an alloy it also counts how the atoms share the space.", "Our own script averages the atoms' charges, and gives any maximum of the density on a bond between two like atoms of a non-metal or metalloid to those atoms.", "Electrons between the atoms, as in an electride, count as an atom's unless the density has a maximum there.", "The values leave out spin–orbit coupling."], "structure": {"cell": {"a": 4.232, "c": 11.861}, "sites": [["Sr", "2a", 0, 0, 0], ["Sc", "2c", 0, 0.5, 0.25], ["Pt", "4e", 0, 0, 0.386], ["Ga", "2d", 0, 0.5, 0.75]], "relaxed_in": "r²SCAN", "starting_structure": "a calculated one from the Alexandria database"}, "values": {"mean_charges_e": {"Sr": 1.4, "Sc": 1.58, "Pt": -1.58, "Ga": 0.18}, "mean_basin_volumes_Å3": {"Sr": 18.4, "Sc": 11.3, "Pt": 29.4, "Ga": 17.7}}, "ground_state": {"method": "r²SCAN", "program": "our DFT code", "energy_above_hull_meV_per_atom": 38, "magnetic_order": "none"}, "run_times": {"this_property": ["Our DFT code, r²SCAN single point with Bader charges (5 atoms, 864 k-points): 21 s on 4 vCPUs (AMD EPYC)."]}}